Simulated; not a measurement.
{"formula": "Ga2TiI8", "space_group": "C2/m", "property": "magnetic ground state among collinear orders", "method": {"name": "r²SCAN+U+rVV10 (U = 1.4 eV on Ti)", "program": "dft", "known_error": "On oxides and halides with a U in our tests, it told rightly whether a magnet has a net moment or is an antiferromagnet in 158 of 184, missed measured ordered moments by 0.3 μB on average, and gave an order to 10 of 11 that really have none. Its competing phases and elements may have used any of our builds. Put on one zero, their energies agreed within 0.13 meV per atom in nine of ten, but about one magnetic run in fifty ended in another state."}, "notes": ["The moments are spins alone, and a site's is that within a sphere whose radius is about 0.4 of its atom's shortest bond.", "The values with spin–orbit coupling rest on a further run, with no atom moved and the spins started along c. All the others leave it out.", "In our tests on five chlorides and bromides, the gap in r²SCAN with a U was up to 1.5 eV too narrow."], "caution": "Some of these results are doubtful; see the notes after them.", "values": {"magnetic_order": "antiferromagnetic", "kind_of_order_is_decided_in_this_method": true, "net_moment_μB_per_formula_unit": 0.0, "site_moments_μB": {"Ti": [1.66, -1.66]}, "with_spin_orbit": {"sizes_of_spin_moments_μB": {"Ti": 1.66}}, "without_it_on_the_same_k_points": {"sizes_of_spin_moments_μB": {"Ti": 1.66}}, "list_of_orders": [{"order": "the ground state's order (spins opposed in all of the Ti–Ti pairs at 6.87 Å and all at 8.44 Å)", "energy_meV_per_magnetic_atom": -6.7}, {"order": "spins opposed in all of the Ti–Ti pairs at 6.87 Å and half at 8.44 Å", "energy_meV_per_magnetic_atom": -6.7}, {"order": "spins opposed in all of the Ti–Ti pairs at 6.87 Å and none at 8.44 Å", "energy_meV_per_magnetic_atom": -6.7}, {"order": "spins opposed in none of the Ti–Ti pairs at 6.87 Å and half at 8.44 Å", "energy_meV_per_magnetic_atom": 0.0}, {"order": "parallel spins", "energy_meV_per_magnetic_atom": 0}]}, "structure": {"cell": {"a": 14.488, "b": 8.645, "c": 6.875, "beta": 93.1}, "sites": [["Ga", "4i", 0.1742, 0, 0.6156], ["Ti", "2a", 0, 0, 0], ["I", "4i", 0.1743, 0, 0.2397], ["I", "4i", 0.3412, 0, 0.7376], ["I", "8j", 0.0835, 0.2305, 0.7539]], "relaxed_in": "r²SCAN+U+rVV10 (U = 1.4 eV on Ti)", "starting_structure": "a calculated one from the Open Quantum Materials Database"}, "ground_state": {"method": "r²SCAN+U+rVV10", "program": "dft", "energy_above_hull_meV_per_atom": 0}, "notes_on_the_results": {"notes": ["By their coarse meshes of k-points, the list's energies can be several meV off.", "The crystal's relaxation moved far from the starting structure.", "Spins are opposed in all of the Ti–Ti pairs at 6.88 Å and in all at 8.44 Å. With its spins parallel, the net moment is 2.00 μB per formula unit, which counts the spin outside the spheres too.", "This is the lowest state found from 11 collinear starts. The list's distances and energies, per Ti, are from rougher runs with fewer k-points, on the structure relaxed from parallel spins. With the two compared states relaxed and with the full k-points, this state lies 6.8 meV per Ti below parallel spins. The list leaves out further states, from 0.0 up.", "The electrons with a U may settle in several states, and this is the lowest that a search found in this cell."]}}